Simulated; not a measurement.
{"property": "adsorption energy", "adsorbate": "SiH2Cl2", "adsorbate_name": "dichlorosilane", "adsorbate_formula": "H2Cl2Si", "surface": "bare anatase TiO₂(101)", "series": ["Adsorption of the chlorosilanes on bare anatase TiO₂(101), changing the number of Cl", "Adsorption of the disubstituted silanes, SiH2X2, on bare anatase TiO₂(101), changing the group X", "Adsorption of SiH2Cl2 on bare oxides, changing the oxide", "Adsorption of SiH2Cl2 on bare TiO₂ and SrTiO₃, changing the form and face"], "definition": "The energy of the slab with one adsorbate, less those of the relaxed clean slab and the free adsorbate, so that a negative one means binding. It has no zero-point, thermal or spin–orbit term.", "method": "Plane-wave PAW DFT, with a dipole correction and Gaussian smearing of 0.01 eV, extrapolated to none. r²SCAN+rVV10 relaxed the slabs at a cutoff of 570 eV with the Γ point. rev-vdW-DF2, RPBE-D3, HSE06-D3 and ωB97M-V are self-consistent single points on those structures, at 510 eV (570 for ωB97M-V). D3 is the dftd3 library's, with zero damping for RPBE and Becke–Johnson damping for HSE06. The free adsorbate is in a box, at Γ. The DFT code's cutoffs are the middle of a smooth edge, and its single points have its search for lower electronic states. The slab's runs have no spin, and that with the adsorbate was tested for a magnetic state.", "slab": "The slab was cut from the bulk crystal, with 4 corrugated layers, of which the lowest is held. Its back is bare and relaxed. Its cell has 96 O and 48 Ti, and one adsorbate on one side, which is 0.86 per nm².", "search": "The learned potential PET-MAD with D3 proposed poses from 80 starts and 48 further moves, and a second search proposed other sites for a product. DFT took a few steps in 7 trials, and went on to relax 5. The search was for the whole molecule, and didn't look for its reactions, whose products may lie much lower. Starts were put in contact, so a barrier may lie between the gas and a structure here.", "known_errors": "Against 25 measured energies of small molecules on bare MgO, TiO₂ and ZnO, r²SCAN+rVV10 passed our check. It missed them by 0.12 eV on average (20% of their mean), always binding too strongly, and changes between like cases by 0.08 eV (23%). The other methods' errors in the energies were 9% in rev-vdW-DF2, 17% in RPBE-D3, 24% in HSE06-D3 and 19% in ωB97M-V. None of those adsorbates had Cl or Si, so this case counts as unchecked. In 76 adsorptions of molecules on silicon and, less often, its oxide and nitride, mostly weak ones, the mean differences from our values corrected to CCSD(T) were 8% (0.05 eV) for r²SCAN+rVV10, 10% for rev-vdW-DF2, 12% for ωB97M-V, 15% for RPBE-D3 and 17% for HSE06-D3. In 70 random cases, two searches that were at least as thorough as this one differed by over 0.05 eV in five (by up to 1.2 eV, or about 50%), and in a sixth only one of them found a minimum with the molecule whole. So a lower structure is missed in a few per cent or more. In 25 cases, 1.3 to 2 times the area moved the energy by 0.02 eV on average (1%), and 0.19 at most. In 27 cases on nine crystalline faces, a slab half as thick again moved it by 0.01 eV on average (1%) and 0.08 at most, but on rutile TiO₂(110) the thickness moved it by up to 0.3 eV (12%).", "adsorption_energy_eV": {"r²SCAN+rVV10": -0.74, "rev-vdW-DF2": -0.59, "RPBE-D3": -0.56, "HSE06-D3": -0.85, "ωB97M-V": -0.79}, "agreement": "The 5 functionals agree on the sign. They span 0.29 eV, or 39% of r²SCAN+rVV10's value.", "lower_product_from_another_start": {"about": "So in r²SCAN+rVV10 the whole adsorbate is at best metastable. The barrier to this wasn't calculated and may be high, and other products may lie lower.", "binding": "It is split into ClH2Si (bonded to the surface's O and Ti) and Cl (bonded to the surface's Ti). Within the adsorbate 1 Si–Cl bond opened.", "energy_from_the_same_zero_eV": {"r²SCAN+rVV10": -1.56, "rev-vdW-DF2": -1.28, "RPBE-D3": -1.1, "HSE06-D3": -1.72, "ωB97M-V": -1.59}}, "log10_of_the_desorption_rate_per_s": {"about": "Only an estimate, which takes the binding energy for the barrier. Its prefactor of 1e16 per second is assumed, and could be off by two or three powers of ten. Each 0.1 eV of error in the energy is about another, and r²SCAN+rVV10 mostly binds too strongly, so the true rate is probably higher, and may lie outside the range. A reaction may come first.", "150 °C": {"r²SCAN+rVV10": 7, "range_over_the_functionals": [6, 9]}, "300 °C": {"r²SCAN+rVV10": 9, "range_over_the_functionals": [9, 11]}}, "in_r²SCAN+rVV10": {"geometry": {"about": "A bond here is a distance within 0.4 Å of the sum of two covalent radii, or 0.3 Å with H.", "binding": "2 of its Cl are each bonded to 1 Ti of the surface.", "bonds_to_the_surface": {"adsorbate Cl (which had bonds to 1 Si) to surface Ti (which had bonds to 5 O)": {"ang": [2.95, 2.95], "bond_index_ICOBI": [0.12, 0.12]}}, "height_of_its_lowest_Cl_over_the_outermost_O_ang": 1.88, "its_most_changed_bonds_free_and_adsorbed_ang": {"Si–Cl": [[2.04, 2.062], [2.04, 2.062]], "Si–H": [[1.473, 1.465], [1.473, 1.471]]}, "largest_move_in_the_slab_but_for_H_ang": {"O": 0.07}, "shortest_distance_to_its_periodic_images_ang": 7.93}, "parts_of_the_energy_eV": {"straining_the_slab": 0.04, "straining_the_adsorbate": 0.02, "joining_the_two_in_those_shapes": -0.8}, "rVV10's_term_within_the_whole_eV": -0.33, "bader_charges_e": {"net_on_the_adsorbate's_atoms": 0.05, "at_its_closest_bonds_before_and_after": {"adsorbate Cl (which had bonds to 1 Si)": [-0.78, -0.76], "surface Ti (which had bonds to 5 O)": [2.29, 2.3]}}, "dipole_of_the_free_adsorbate_debye": 1.12, "shift_of_the_vacuum_level_on_adsorption_eV": -0.58, "vibrations": {"about": "Harmonic and unscaled. The slab is fixed but for atoms bonded to the adsorbate (unless 6.5 or more times as heavy as their partner), so some modes are partly the slab's. The zero-point change is with all of it fixed. The adsorbed list has only modes with over 12% of their kinetic energy on the adsorbate. Modes against the surface are rough, and those under 100 cm⁻¹ aren't listed.", "free_per_cm": [2277, 2264, 956, 874, 713, 596, 584, 522, 186], "adsorbed_per_cm": [2324, 2279, 933, 850, 708, 587, 554, 499, 185, 117, 111], "change_of_zero_point_energy_on_adsorption_eV": 0.03}, "other_relaxed_structures": [{"binding": "2 of its Cl are each bonded to 1 Ti of the surface.", "closest_bonds": ["adsorbate Cl (which had bonds to 1 Si) to surface Ti (which had bonds to 5 O), 3.01 Å", "adsorbate Cl (which had bonds to 1 Si) to surface Ti (which had bonds to 5 O), 3.01 Å"], "energy_from_the_same_zero_eV": -0.62}, {"binding": "2 of its Cl are each bonded to 1 Ti of the surface; its Si is bonded to 1 O of the surface.", "closest_bonds": ["adsorbate Cl (which had bonds to 1 Si) to surface Ti (which had bonds to 5 O), 2.50 Å", "adsorbate Cl (which had bonds to 1 Si) to surface Ti (which had bonds to 5 O), 2.50 Å"], "energy_from_the_same_zero_eV": -0.6}, {"binding": "1 of its Cl is bonded to 1 Ti of the surface.", "closest_bonds": ["adsorbate Cl (which had bonds to 1 Si) to surface Ti (which had bonds to 5 O), 2.94 Å"], "energy_from_the_same_zero_eV": -0.52}], "structure": {"about": "In Å, from the slab's nearest atom, with z along the outward normal.", "cell_ang": [[11.325, 0.0, 0.0], [0.0, 10.247, 0.0], [0.0, 0.0, 34.0]], "adsorbate": ["Si 1.88 -1.76 2.48", "H 1.88 -0.41 1.91", "H 1.88 -1.82 3.95", "Cl 3.58 -2.75 1.86", "Cl 0.18 -2.75 1.86"], "nearest_atoms_of_the_slab": ["O 0.00 0.00 0.00", "O 3.76 0.00 0.00", "Ti -0.02 -1.62 -0.85", "Ti 3.78 -1.62 -0.85", "O 1.88 -2.10 -0.72", "O -1.91 -2.13 -0.66", "O 5.67 -2.13 -0.66", "O 3.77 -3.56 -1.45", "O -0.01 -3.56 -1.45", "O 1.88 -5.12 -0.04", "O -1.89 -5.13 -0.02", "O 5.65 -5.13 -0.02", "O 1.88 1.55 -1.43"]}}, "orbital_levels_from_the_vacuum_eV": {"about": "A thin slab's edges differ from a thick crystal's, and may be those of either face. An empty level within 1.2 eV of the vacuum is left out.", "r²SCAN+rVV10": {"clean_slab_over_the_whole_zone": {"highest_filled": -7.73, "lowest_empty": -4.96}, "free_adsorbate": {"highest_filled": -8.08}, "clean_slab_on_the_mesh": {"highest_filled": -7.85, "lowest_empty": -4.96}, "with_the_adsorbate_on_the_mesh": {"highest_filled": -7.27, "lowest_empty": -4.39, "shares_of_those_on_the_adsorbate": [0.0, 0.0]}}, "HSE06": {"clean_slab_over_the_whole_zone": {"highest_filled": -8.46, "lowest_empty": -4.55}, "free_adsorbate": {"highest_filled": -8.72}, "clean_slab_on_the_mesh": {"highest_filled": -8.58, "lowest_empty": -4.55}, "with_the_adsorbate_on_the_mesh": {"highest_filled": -8.0, "lowest_empty": -3.97, "shares_of_those_on_the_adsorbate": [0.0, 0.0]}}}, "runs_below": "They are those on the slab with its adsorbate, and any that ran out of memory. The references' had like inputs, and are left out with their warnings. The first steps were stopped after six on purpose, which the DFT code can call a failure.", "run_times": ["search for poses with the learned potential PET-MAD-S 1.6.0 and D3 (149 atoms): 1,520 s on 16 vCPUs (AMD EPYC).", "r²SCAN+rVV10 first steps from several poses in the DFT code, 3 runs (149 atoms): 133 to 603 s each on 8 vCPUs (AMD EPYC).", "r²SCAN+rVV10 relaxation, 2 runs (149 atoms): 115 to 235 s each on 8 vCPUs (AMD EPYC).", "relaxations with a learned potential, and not DFT (149 atoms): 19 s on one shared H100.", "r²SCAN+rVV10 forces at displaced structures, for vibrations, in the DFT code (149 atoms): 2,906 s on 8 vCPUs (AMD EPYC).", "r²SCAN+rVV10 single point, 5 runs (149 atoms): 254 to 414 s each on 8 vCPUs (AMD EPYC).", "rev-vdW-DF2 and RPBE single points, 2 runs (149 atoms): 59 to 75 s each on 8 vCPUs (AMD EPYC).", "HSE06 single point, 2 runs (149 atoms): 20 to 21 s each on one H200.", "ωB97M-V single point, 2 runs (149 atoms): 30 s each on one H200."]}